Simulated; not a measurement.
{"subject": "A step of wet etching: the Si–Si bond of Si(SiH₃)(OH)₂–SiH₃, attacked in water by H₂O₂ with H₃O⁺, as an oxidant, with 3 further water molecules", "context": "The cluster is a free molecule that stands for one site of silicon, with no lattice to hold it. The etchant is met in acid peroxide baths. Clusters and etchants are crossed systematically, so this needn't be a workable etch, and one step's rate isn't a film's etch rate.", "cluster_smiles": "O[Si:1](O)([SiH3])[SiH3:2]", "etchant_smiles": "[OH:3][OH:4].[OH3+]", "numbered_atoms": "1 is the centre, 2 leaves it, and 3 or an atom like it attacks, and parts from 4. Protons on N, O, S and halogens are free to move, so the names are of the starting forms.", "total_charge": 1, "method": {"search": "A learned potential (OrbMol-v2), with a correction for the solvent that we fitted to DFT, searched at random for the complexes, intermediates and saddles, with protons passing directly or by way of the other molecules. It kept only paths on which the named etchant breaks the named bond, though a water may bind the centre too, and which leave the cluster's other bonds whole. So an attack by another of the molecules, on another bond or on a capping group may be faster. Most of that search ran on a quicker network that we taught to copy the potential, which then refined the lowest. All structures are closed shells, so no path by way of radicals, or of the solid's own electrons and holes, was searched.", "structures_and_vibrations": "B3LYP-D4 in PySCF, in a C-PCM continuum of water with SMD's radii (but at least 2 Å for metals), then converged the lowest candidates, followed each saddle downhill to both its ends by relaxations in short steps, and gave the vibrations, by differences of its forces. Its basis is def2-SVP on H to F, and def2-TZVP on heavier atoms without the main groups' f functions, with diffuse functions on N, chalcogens and halogens. Every structure, vibration and energy here is from DFT or beyond. ", "energies": "Final energies are single points by PySCF, in the def2-TZVPD basis with density fitting, in SMD's continuum of water at 25 °C, with SMD18's radii for Br and I and at least 2 Å for each metal. Elements past Kr have def2's scalar-relativistic core potentials, and there is no other relativity, no spin–orbit coupling and no counterpoise correction. The second continuum is C-PCM, with 1.2 times the van der Waals radii (1.32 Å for H, and at least 2.4 Å for metals) and no surface tensions. The values in a vacuum are on the same structures. There most ions with two or more negative charges don't bind their last electrons, which only the basis holds in. CCSD(T) is a composite estimate of its basis limit in a vacuum, with ωB97M-V's solvation energy added: Hartree–Fock in quadruple zeta, MP2's correlation extrapolated from triple and quadruple zeta (both by PySCF), and Psi4's DLPNO-CCSD(T) less its local MP2 in triple zeta, with its normal cut-offs, but for a tight one on pairs and looser ones on triples. The bases are jun-cc-pV(n+d)Z for H, B to F and Al to Cl, cc-pwCVnZ for the d block, and aug-cc-pwCVnZ less its highest diffuse shell for the heavier p block, with core potentials from Cu on. The d block's outer cores and the heavier p block's d shells are correlated, and other cores are frozen. On 14 small reactions of ours, the local approximation was 0.014 eV (0.6% of their mean size) from canonical CCSD(T) on average, and at most 0.04 eV (3%), and bound every complex a little too weakly.", "charges_and_bond_orders": "Charges, Wiberg's bond orders (both in intrinsic atomic orbitals) and frontier levels are ωB97M-V's in SMD. Atoms are numbered by their lines in that point's own structure, and angles are in degrees.", "free_energies": "A free energy adds to each method's energy the zero-point and thermal terms of a rigid rotor and harmonic oscillator, with Grimme's free-rotor entropy for soft modes, at 1 mol/L. Each state is the lowest arrangement that was found for it, with no symmetry number or entropy of conformers, so values are for one bond. Changes of conformer and of hydrogen bonds, the moves of protons away from an intermediate's centre or within the reactants' and products' complexes, and a metal's uptake of water are all taken to be fast.", "barriers_and_rates": "The barrier is the largest rise in free energy along the path, from the separate reactants, their complex, or any intermediate that is reached before that rise's top. B3LYP-D4, with estimated thermal terms, judges which minima off the path are so reached. But where such a minimum seemed deep enough to raise the barrier, and its way in lay within about 30 kJ/mol of that top, ωB97M-V at 25 °C settles it for all methods. Every method's barrier is along the path that is lowest by ωB97M-V, which needn't be its own lowest. Rates are Eyring's, with no tunnelling or recrossing. The continuum is that of pure water at 25 °C at every temperature, which is a rough stand-in for a hot or concentrated bath, and its own entropy is counted in the energy. Bringing molecules together costs a gas's entropy here, so a barrier from the separate reactants probably grows too fast with temperature, by roughly 15 kJ/mol in 100 K, and these rates give no reliable activation energy."}, "known_errors": "These calculations missed their check against measurements, in every method. On 31 measured rates of molecules in water, ωB97M-V's barriers are 13 kJ/mol (17%) off on average, which is over a hundredfold in rate. It orders 49 of 53 clearly different pairs of molecules' rates rightly, but its differences are about as far off as the measured ones are large. Against 19 etch rates of Si, Ge and their compounds, each taken as one site's barrier, it's 27 kJ/mol (30%) off, and orders only 16 of 21 clear pairs rightly, so it doesn't predict selectivities. Its 22 activation energies are 30 kJ/mol (51%) too low on average. No molecule tested an oxidation, fluoride's attack on Si, or any bond of Si or Ge but Si–O, and nothing tested HfO₂, ZrO₂, a low-k film or any III–V compound but AlN. For Si–Si and Si–H bonds, ωB97M-V's barriers are 4 kJ/mol (5%) off on average against five etch rates of silicon, in baths with no oxidant. In our oxidations by peroxides, ωB97M-V is on average 14 kJ/mol (about 12% of the barrier) above CCSD(T) at 100 highest saddles whose O–O is over 1.7 Å, by up to 49, but on average level with it at 292 shorter ones. So a barrier with a long O–O is probably too high, and its choice between two mechanisms with unlike O–O lengths is unreliable. The products' complex is the lowest oxidised form that was found, which may lie further steps beyond the last saddle. In our own tests, three new searches in place of the one, with an earlier and less thorough way of following them up, moved 102 barriers by 4 kJ/mol (6%) on average, 13 of them by over 10, and by at most 26. Converging and vibrating the structures again in a triple-zeta basis on every atom moved 21 smaller cases' barriers by 1.2 kJ/mol (1.4%) on average, and by at most 4. The forces leave out the grid's response. Adding it, on a finer grid, moved 34 structures' free energies by 0.3 kJ/mol on average (0.4% of a typical barrier), and by at most 3.", "separate_reactants": {"about": "The zero of every level is the cluster alone at 1 mol/L, and the etchant together with its waters at 1 mol/L, each in the continuum. That leaves out the coming together of H₂O₂ and H₃O⁺ from a dilute bath, whose free energy is +17 kJ/mol by ωB97M-V at 1 mol/L, from three waters round each. The etchant's waters are arranged as in a further search, for forms with fewer hydrogen bonds, whose softer vibrations lower the free energy. ", "cluster": {"centre": "Si2", "centre's_charge": 1.08, "centre's_neighbours": [{"atoms": "Si2–Si5", "group": "SiH₃, which leaves", "length_ang": 2.353, "bond_order": 0.93, "charge": 0.33}, {"atoms": "Si2–O1", "group": "OH", "length_ang": 1.664, "bond_order": 0.75, "charge": -0.91, "hydrogen_bonds_accepted": 0, "angle_from_the_leaving_atom": 111}, {"atoms": "Si2–O3", "group": "OH", "length_ang": 1.664, "bond_order": 0.75, "charge": -0.91, "hydrogen_bonds_accepted": 0, "angle_from_the_leaving_atom": 104}, {"atoms": "Si2–Si4", "group": "SiH₃", "length_ang": 2.353, "bond_order": 0.93, "charge": 0.33, "angle_from_the_leaving_atom": 115}], "highest_filled_eV": -9.265, "lowest_empty_eV": 0.773}, "etchant_with_its_waters": {"molecules": "H₂O₂ + H₃O⁺ + 3 H₂O", "highest_filled_eV": -10.837, "imaginary_modes_counted_as_real_per_cm": ["13i"]}}, "mechanism": "oxidation in several steps", "lowest_path_found": [{"point": "the reactants' complex", "molecules": "Si₃H₈O₂ + H₂O₂ + H₃O⁺ + 3 H₂O", "free_energy_at_25_C_kJ_per_mol": {"ωB97M-V": 14.9, "PBE0-D3(BJ)": 5.7, "r²SCAN-D4": 5.8, "LC-ωPBE-D3(BJ)": 13.8, "ωB97M-V in C-PCM": 14.1}, "energy_without_thermal_terms_by_ωB97M-V_kJ_per_mol": -51.5, "centre": "Si2", "centre's_charge": 1.03, "centre's_neighbours": [{"atoms": "Si2–Si5", "group": "SiH₃, which leaves", "length_ang": 2.352, "bond_order": 0.94, "charge": 0.35}, {"atoms": "Si2–O1", "group": "OH", "length_ang": 1.666, "bond_order": 0.74, "charge": -0.88, "hydrogen_bonds_accepted": 1, "angle_from_the_leaving_atom": 109}, {"atoms": "Si2–O3", "group": "OH", "length_ang": 1.668, "bond_order": 0.74, "charge": -0.87, "hydrogen_bonds_accepted": 1, "angle_from_the_leaving_atom": 105}, {"atoms": "Si2–Si4", "group": "SiH₃", "length_ang": 2.353, "bond_order": 0.94, "charge": 0.35, "angle_from_the_leaving_atom": 117}]}, {"point": "saddle 1", "what": "Between the two ends of its descents, Si2–O7 forms and H30 moves from O7 to O11.", "unstable_mode_per_cm": "399i", "that_mode_mostly_changes": ["O11–H30", "O7–H30"], "free_energy_at_25_C_kJ_per_mol": {"ωB97M-V": 49.7, "PBE0-D3(BJ)": 47.8, "r²SCAN-D4": 40.7, "LC-ωPBE-D3(BJ)": 47.9, "ωB97M-V in C-PCM": 47.3}, "energy_without_thermal_terms_by_ωB97M-V_kJ_per_mol": -1.6, "note": "By ωB97M-V, with the thermal terms, it lies under a neighbouring minimum, and so is no barrier from that side.", "centre": "Si2", "centre's_charge": 1.0, "centre's_neighbours": [{"atoms": "Si2–Si5", "group": "SiH₃, which leaves", "length_ang": 2.352, "bond_order": 0.94, "charge": 0.37}, {"atoms": "Si2–O1", "group": "OH₂", "length_ang": 1.915, "bond_order": 0.4, "charge": -0.73, "hydrogen_bonds_accepted": 0, "angle_from_the_leaving_atom": 92}, {"atoms": "Si2–O3", "group": "OH", "length_ang": 1.688, "bond_order": 0.7, "charge": -0.86, "hydrogen_bonds_accepted": 1, "angle_from_the_leaving_atom": 118}, {"atoms": "Si2–Si4", "group": "SiH₃", "length_ang": 2.359, "bond_order": 0.92, "charge": 0.34, "angle_from_the_leaving_atom": 123}, {"atoms": "Si2–O7", "group": "OH(O)", "length_ang": 1.934, "bond_order": 0.4, "charge": -0.41, "hydrogen_bonds_accepted": 0, "angle_from_the_leaving_atom": 91}], "other_changing_bonds": [{"atoms": "O7–H30", "length_ang": 1.175, "bond_order": 0.45}, {"atoms": "O11–H30", "length_ang": 1.246, "bond_order": 0.38}]}, {"point": "intermediate 1", "what": "an adduct", "molecules": "Si₃H₁₀O₄ + H₃O⁺ + 3 H₂O", "free_energy_at_25_C_kJ_per_mol": {"ωB97M-V": 58.2, "PBE0-D3(BJ)": 59.8, "r²SCAN-D4": 52.9, "LC-ωPBE-D3(BJ)": 63.2, "ωB97M-V in C-PCM": 59.7}, "energy_without_thermal_terms_by_ωB97M-V_kJ_per_mol": -4.3, "centre": "Si2", "centre's_charge": 1.0, "centre's_neighbours": [{"atoms": "Si2–Si5", "group": "SiH₃, which leaves", "length_ang": 2.346, "bond_order": 0.94, "charge": 0.37}, {"atoms": "Si2–O1", "group": "OH₂", "length_ang": 2.431, "bond_order": 0.16, "charge": -0.76, "hydrogen_bonds_accepted": 0, "angle_from_the_leaving_atom": 81}, {"atoms": "Si2–O3", "group": "OH", "length_ang": 1.679, "bond_order": 0.71, "charge": -0.86, "hydrogen_bonds_accepted": 1, "angle_from_the_leaving_atom": 114}, {"atoms": "Si2–Si4", "group": "SiH₃", "length_ang": 2.352, "bond_order": 0.93, "charge": 0.36, "angle_from_the_leaving_atom": 121}, {"atoms": "Si2–O7", "group": "O(O)", "length_ang": 1.752, "bond_order": 0.6, "charge": -0.5, "hydrogen_bonds_accepted": 1, "angle_from_the_leaving_atom": 104}]}, {"point": "saddle 2", "what": "Between the two ends of its descents, Si5–O6 forms, Si2–Si5 breaks, O6–O7 breaks, H22 moves from O3 to O8, H23 moves from O8 to O7 and H25 moves from O10 to O9.", "unstable_mode_per_cm": "320i", "that_mode_mostly_changes": ["O6–O7", "Si5–O6"], "free_energy_at_25_C_kJ_per_mol": {"ωB97M-V": 97.4, "PBE0-D3(BJ)": 84.7, "r²SCAN-D4": 55.2, "LC-ωPBE-D3(BJ)": 115.3, "ωB97M-V in C-PCM": 97.8}, "energy_without_thermal_terms_by_ωB97M-V_kJ_per_mol": 31.3, "centre": "Si2", "centre's_charge": 1.17, "centre's_neighbours": [{"atoms": "Si2–Si5", "group": "SiH₃, which leaves", "length_ang": 2.453, "bond_order": 0.71, "charge": 0.28}, {"atoms": "Si2–O1", "group": "OH", "length_ang": 1.699, "bond_order": 0.66, "charge": -0.85, "hydrogen_bonds_accepted": 1, "angle_from_the_leaving_atom": 99}, {"atoms": "Si2–O3", "group": "OH₂", "length_ang": 1.882, "bond_order": 0.4, "charge": -0.71, "hydrogen_bonds_accepted": 0, "angle_from_the_leaving_atom": 169}, {"atoms": "Si2–Si4", "group": "SiH₃", "length_ang": 2.366, "bond_order": 0.89, "charge": 0.31, "angle_from_the_leaving_atom": 97}, {"atoms": "Si2–O6", "group": "O(O)", "length_ang": 1.698, "bond_order": 0.7, "charge": -0.56, "hydrogen_bonds_accepted": 0, "angle_from_the_leaving_atom": 74}], "other_changing_bonds": [{"atoms": "Si5–O6", "length_ang": 2.58, "bond_order": 0.12}, {"atoms": "O6–O7", "length_ang": 1.587, "bond_order": 0.83}, {"atoms": "O9–H25", "length_ang": 1.453, "bond_order": 0.23}, {"atoms": "O10–H25", "length_ang": 1.057, "bond_order": 0.6}]}, {"point": "the products' complex", "molecules": "Si₃H₈O₃ + H₃O⁺ + 4 H₂O", "free_energy_at_25_C_kJ_per_mol": {"ωB97M-V": -532.3, "PBE0-D3(BJ)": -515.4, "r²SCAN-D4": -529.6, "LC-ωPBE-D3(BJ)": -522.9, "ωB97M-V in C-PCM": -544.5}, "energy_without_thermal_terms_by_ωB97M-V_kJ_per_mol": -598.1, "centre": "Si2", "centre's_charge": 1.54, "centre's_neighbours": [{"atoms": "Si2–Si5", "group": "SiH₃(O), which leaves", "length_ang": 3.184, "bond_order": 0, "charge": 1.04}, {"atoms": "Si2–O1", "group": "OH", "length_ang": 1.667, "bond_order": 0.69, "charge": -0.86, "hydrogen_bonds_accepted": 1}, {"atoms": "Si2–O3", "group": "OH", "length_ang": 1.638, "bond_order": 0.75, "charge": -0.89, "hydrogen_bonds_accepted": 1}, {"atoms": "Si2–Si4", "group": "SiH₃", "length_ang": 2.339, "bond_order": 0.91, "charge": 0.33}, {"atoms": "Si2–O6", "group": "O(Si)", "length_ang": 1.625, "bond_order": 0.75, "charge": -1.01, "hydrogen_bonds_accepted": 0}]}], "barrier": {"at_25_C_kJ_per_mol": {"ωB97M-V": 97.4, "PBE0-D3(BJ)": 84.7, "r²SCAN-D4": 55.2, "LC-ωPBE-D3(BJ)": 115.3, "ωB97M-V in C-PCM": 97.8}, "range_over_the_methods_kJ_per_mol": 60.1, "that_range_as_percent_of_ωB97M-V's_barrier": 62, "by_ωB97M-V_it_runs": "from the separate reactants to saddle 2", "its_parts_by_ωB97M-V_kJ_per_mol": {"energy_in_a_vacuum": -39.8, "the_continuum": 71.1, "zero_point_energy": 6.0, "thermal_enthalpy": -3.9, "minus_T_times_entropy": 63.9}, "the_same_rise_by_the_structures'_B3LYP-D4_kJ_per_mol": 85.4}, "rates": [{"celsius": 25, "barrier_by_ωB97M-V_kJ_per_mol": 97.4, "log10_of_the_rate_per_second_with_1_mol_per_L_of_etchant_with_its_parts_together": {"ωB97M-V": -4.3, "PBE0-D3(BJ)": -2.0, "r²SCAN-D4": 3.1, "LC-ωPBE-D3(BJ)": -7.4, "ωB97M-V in C-PCM": -4.3}}, {"celsius": 80, "barrier_by_ωB97M-V_kJ_per_mol": 109.1, "log10_of_the_rate_per_second_with_1_mol_per_L_of_etchant_with_its_parts_together": {"ωB97M-V": -3.3, "PBE0-D3(BJ)": -1.4, "r²SCAN-D4": 3.0, "LC-ωPBE-D3(BJ)": -5.9, "ωB97M-V in C-PCM": -3.3}}], "net_reaction": {"about": "That bond's reaction with the neutral reagent, between separate molecules in the continuum with no explicit water, each at 1 mol/L but for water, which is pure. The path's own products may differ from these, as by taking up water. Against eight measured equilibria, ωB97M-V's net reactions are 28 kJ/mol (109%) too favourable for the four in which HF replaces a borate's OH, and 6 (47%) off on average for the rest.", "smiles": "OO + O[Si](O)([SiH3])[SiH3] >> O + O[Si](O)([SiH3])O[SiH3]", "free_energy_at_25_C_kJ_per_mol": {"ωB97M-V": -546.1, "PBE0-D3(BJ)": -519.1, "r²SCAN-D4": -534.9, "LC-ωPBE-D3(BJ)": -534.3, "CCSD(T)": -556.0, "ωB97M-V in C-PCM": -548.6}, "energy_without_thermal_terms_by_ωB97M-V_kJ_per_mol": -561.4}, "other_saddles_or_held_points": {"about": "These are the structures' own B3LYP-D4 energies, with no thermal terms, above the reactants' complex. None is on the paths above.", "list": [{"between": ["the reactants' complex", "a side reaction's product"], "is_a_saddle": true, "energy_kJ_per_mol": 66.1, "changing_bonds_ang": ["O–Si 1.83", "O–H 1.15", "Si–O 2.14", "O–H 1.04", "O–H 1.28", "O–H 1.49"]}, {"between": ["the products' complex", "an adduct"], "is_a_saddle": true, "energy_kJ_per_mol": 99.6, "changing_bonds_ang": ["Si–Si 2.43", "Si–O 2.56", "O–O 1.57", "O–H 1.37", "O–H 1.09"]}, {"between": ["the reactants' complex", "an adduct"], "is_a_saddle": true, "energy_kJ_per_mol": 105.7, "changing_bonds_ang": ["Si–O 1.90", "O–H 1.56", "O–H 1.03", "O–H 1.23", "O–H 1.20"]}]}, "starts_in_the_search": 6867, "series": ["Si–SiH₃, with OH or SiH₃ on the centre, in which what changes is the number of SiH₃ groups on the centre", "Si(SiH₃)–SiH₃, with H or OH on the centre, in which what changes is the number of OH groups on the centre", "Si(SiH₃)–SiH₃, with OH or F on the centre, in which what changes is the number of F groups on the centre", "M(OH)₂ with two M′H₃ groups, one of which leaves, in which what changes is the elements M and M′", "Si(SiH₃)(OH)₂–SiH₃ with each etchant"], "structures_ang": {"the separate cluster": ["O -1.272 -1.494 0.429", "Si -0.250 -0.180 0.429", "O -0.117 0.490 1.946", "Si -1.259 1.321 -1.077", "Si 1.951 -0.820 -0.104", "H -1.014 -2.288 0.924", "H -0.899 0.903 2.347", "H -2.605 1.724 -0.587", "H -0.422 2.542 -1.217", "H -1.409 0.693 -2.417", "H 2.867 0.349 -0.034", "H 1.998 -1.378 -1.482", "H 2.433 -1.861 0.844"], "the reactants' complex": ["O 1.113 0.506 0.876", "Si 0.014 1.421 0.023", "O -0.859 0.476 -1.039", "Si -1.422 2.318 1.657", "Si 1.169 2.943 -1.349", "O 0.355 -1.399 -2.568", "O 0.891 -2.268 -1.555", "O -0.805 -2.693 0.380", "O 0.294 -1.603 2.373", "O -2.857 -1.116 -0.089", "O 2.954 -0.774 -0.663", "H 1.849 0.081 0.364", "H -1.634 -0.035 -0.698", "H -0.660 3.158 2.618", "H -2.082 1.212 2.405", "H -2.472 3.154 1.019", "H 1.987 3.869 -0.523", "H 2.075 2.202 -2.268", "H 0.218 3.746 -2.163", "H -0.102 -0.690 -2.038", "H 1.703 -1.782 -1.238", "H -3.330 -0.820 0.707", "H -0.157 -2.522 -0.386", "H -0.375 -2.278 1.238", "H -0.343 -1.335 3.054", "H 0.604 -0.764 1.947", "H -3.542 -1.411 -0.711", "H -1.637 -2.155 0.193", "H 3.692 -1.226 -0.222", "H 3.362 -0.215 -1.345"], "saddle 1": ["O 0.654 -1.150 1.307", "Si 0.124 0.469 0.432", "O -1.487 -0.026 0.540", "Si 1.367 -0.084 -1.495", "Si 0.996 1.782 2.178", "O -1.488 2.769 0.340", "O -0.551 2.037 -0.477", "O -0.464 -3.332 0.409", "O 3.174 -1.584 1.807", "O -2.748 -0.513 -1.887", "O -1.767 1.817 -2.556", "H 0.257 -2.016 0.962", "H -3.713 -0.555 -1.802", "H 1.319 0.945 -2.565", "H 2.783 -0.281 -1.085", "H 0.858 -1.370 -2.042", "H 2.242 1.164 2.702", "H 0.018 1.847 3.297", "H 1.308 3.163 1.732", "H -2.150 2.081 0.563", "H -1.698 -0.695 1.209", "H 1.633 -1.310 1.511", "H 0.155 -3.917 -0.057", "H -1.123 -3.087 -0.261", "H 3.492 -0.961 2.480", "H 3.696 -1.377 1.014", "H -1.182 1.757 -3.331", "H -2.405 -0.435 -0.967", "H -2.208 0.915 -2.443", "H -1.095 1.945 -1.515"], "intermediate 1": ["O 1.460 -1.137 1.717", "Si 0.679 0.879 0.607", "O -0.797 0.157 0.949", "Si 1.938 -0.033 -1.159", "Si 1.724 1.871 2.458", "O -0.734 3.124 0.549", "O 0.032 2.229 -0.305", "O 0.299 -3.330 0.708", "O -1.174 -2.840 -1.564", "O -2.391 -0.307 -1.174", "O -1.535 1.733 -2.323", "H 1.062 -1.976 1.351", "H -1.927 -0.172 -0.305", "H 1.880 0.816 -2.378", "H 3.355 -0.135 -0.724", "H 1.436 -1.387 -1.497", "H 3.052 1.246 2.682", "H 0.891 1.667 3.673", "H 1.920 3.329 2.249", "H -1.626 2.725 0.537", "H -0.811 -0.538 1.625", "H 2.410 -1.306 1.814", "H -0.250 -3.140 -0.094", "H -0.306 -3.752 1.337", "H -1.621 -1.968 -1.515", "H -0.544 -2.753 -2.296", "H -2.000 0.871 -1.910", "H -3.342 -0.335 -0.981", "H -2.205 2.435 -2.424", "H -0.875 2.030 -1.607"], "saddle 2": ["O -0.596 0.845 1.573", "Si 0.703 0.760 0.482", "O -0.604 0.641 -0.866", "Si 1.443 2.781 -0.501", "Si 2.537 0.503 2.090", "O 1.393 -0.755 0.150", "O 0.860 -1.668 -1.033", "O 0.233 -0.040 -3.220", "O -0.954 -3.017 0.505", "O -2.304 -1.153 1.498", "O -3.200 -0.112 -0.727", "H -0.364 1.038 2.495", "H -1.553 0.357 -0.759", "H 0.373 3.816 -0.451", "H 2.640 3.321 0.198", "H 1.807 2.571 -1.931", "H 2.520 -0.721 2.941", "H 3.864 0.563 1.415", "H 2.504 1.665 3.037", "H -0.451 -3.525 1.160", "H 1.647 -2.238 -1.114", "H -0.319 0.447 -1.819", "H 0.725 -0.767 -2.787", "H 0.912 0.555 -3.576", "H -1.733 -1.963 1.133", "H -0.278 -2.585 -0.080", "H -1.650 -0.396 1.646", "H -2.837 -0.835 0.707", "H -3.471 -0.699 -1.453", "H -3.847 0.613 -0.716"], "the products' complex": ["O 0.051 0.337 1.723", "Si 0.559 1.361 0.508", "O -0.254 0.865 -0.825", "Si 0.175 3.598 1.072", "Si 3.477 0.186 0.017", "O 2.138 1.130 0.204", "O 0.898 -3.043 -0.452", "O 0.865 -1.146 -2.350", "O -0.770 -2.114 1.203", "O -2.959 -1.849 -0.074", "O -2.940 0.789 -0.860", "H 0.368 0.468 2.631", "H -1.248 0.878 -0.843", "H -1.284 3.839 1.209", "H 0.841 3.922 2.361", "H 0.716 4.485 0.010", "H 3.194 -1.194 0.479", "H 3.861 0.170 -1.413", "H 4.573 0.770 0.824", "H -0.459 -1.189 1.442", "H 1.791 -3.046 -0.072", "H 0.416 -0.402 -1.885", "H 0.288 -1.368 -3.097", "H 0.926 -2.375 -1.192", "H -1.669 -2.014 0.703", "H -0.070 -2.509 0.535", "H -3.743 -2.036 0.466", "H -3.043 -0.904 -0.351", "H -3.337 0.978 -1.726", "H -3.362 1.412 -0.245"]}, "run_times": ["search by a learned potential (OrbMol-v2) plus a model of solvation (30 atoms): 833 s on 32 vCPUs (AMD EPYC).", "convergence of saddles, with the descents to their ends, by B3LYP-D4 in C-PCM water, in PySCF, 4 runs (30 atoms): 595 to 1,516 s each on 8 vCPUs (AMD EPYC, Intel Xeon).", "relaxation of the lowest candidates by B3LYP-D4 in C-PCM water, in PySCF, 3 runs (30 atoms): 316 to 688 s each on 8 vCPUs (AMD EPYC, Intel Xeon).", "vibrations by B3LYP-D4 in C-PCM water, in PySCF, 5 runs (30 atoms): 538 to 802 s each on 32 vCPUs (AMD EPYC, Intel Xeon).", "def2-TZVPD single points in PySCF, in four functionals in SMD water, and in ωB97M-V also in C-PCM and a vacuum, 12 runs (3 to 30 atoms): 18 to 1,937 s each on 4 vCPUs (AMD EPYC, Intel Xeon).", "search by a learned potential (OrbMol-v2) plus a model of solvation, 3 runs (13 to 17 atoms): 25 to 549 s each on 16 vCPUs (AMD EPYC).", "relaxation of the lowest candidates by B3LYP-D4 in C-PCM water, in PySCF, 5 runs (3 to 17 atoms): 17 to 216 s each on 4 vCPUs (AMD EPYC).", "vibrations by B3LYP-D4 in C-PCM water, in PySCF, 3 runs (3 to 13 atoms): 7 to 368 s each on 4 vCPUs (AMD EPYC).", "vibrations by B3LYP-D4 in C-PCM water, in PySCF, 2 runs (14 to 17 atoms): 86 to 222 s each on 16 vCPUs (AMD EPYC).", "search by a learned potential (OrbMol-v2) plus a model of solvation, 2 runs (3 to 4 atoms): 10 to 60 s each on 4 vCPUs (AMD EPYC)."]}